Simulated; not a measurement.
{"property": "capture of carriers at a defect's level", "host": "4H-SiC", "formula": "SiC", "space_group": "P6_3mc", "defect": "Mg on a site of Si next to Ti on a site of Si", "symbol": "Mg_Si–Ti_Si", "level": "(0/-1)", "lies_on": "the quasi-cubic site of Si and the quasi-cubic site of Si", "series": ["Capture at the levels of Mg_Si–Ti_Si in 4H-SiC", "Capture at the (0/-1) level of Mg_Si in 4H-SiC, alone and with a neighbouring defect", "Capture at the (0/-1) level of Ti_Si in 4H-SiC, alone and with a neighbouring defect"], "method": "Every value is calculated by DFT, and not measured, in our plane-wave PAW DFT code. Each is under its method's name: the screened hybrid HSE06; DD-r²SCAN, which is r²SCAN with a share of 1/ε∞ = 0.151 of unscreened exact exchange; the middle-range hybrid HISS; or plain r²SCAN, whose gap is too narrow. The cell has 160 sites, on r²SCAN's lattice, with a shifted 2×2×2 k-mesh and smooth cutoffs centred on 390 eV (HSE06, DD-r²SCAN, HISS and r²SCAN). Each charge's start came from a search of many sites, shapes and spins in r²SCAN and HSE06, on an earlier build. HSE06 relaxed those starts. To find two states that a downhill path joins, one charge's structure is then given the other charge and relaxed. Each method relaxed both states at those spins, and followed each along the line through the minima, with closed shells kept unpolarised. Lower electronic states were searched for at both minima's structures, and not at the other points. The points take a looser SCF tolerance than the default, which moved a test's energy by under 0.2 meV. Where the carrier leaves its orbital on the defect, the difference of the two curves is extended as a straight line. Levels have Kumagai and Oba's correction (Phys. Rev. B 89, 195205), and count from that method's own band edges. The ions beyond the cell are added, as a second vibration that a point charge displaces, to the relaxation energies, Huang–Rhys factors, light, barriers and cross-sections. Cross-sections follow Alkauskas, Yan and Van de Walle (Phys. Rev. B 90, 075202), on each method's anharmonic curves. All take HSE06's electron–phonon coupling with the bands within 26 meV of the edge, uncorrected for the cell's charge, and a point charge's Sommerfeld factor at HSE06's harmonic mean mass. That analysis is by our own code. There is no spin–orbit coupling, dispersion term, vibrational entropy or narrowing of the gap by vibrations.", "lab_check": {"result": "This kind missed most of the marks that were set before it was compared with measurements. Only its levels passed. The figures are HSE06's, mostly for Si, Ge and GaN, and no gate oxide or silicon nitride was checked.", "levels": "Passed in HSE06 and DD-r²SCAN, and missed in the other two. 55 of 57 were found, and missed by 0.13 eV on average (10% of the gap), and by up to 0.67. DD-r²SCAN's missed by 0.13, HISS's by 0.18 and r²SCAN's by 0.28. Differences within a host missed by 0.14 eV, which is 90% of their mean size, though those over 0.2 eV had the right sign in 93% of pairs. The only three in oxides (Ga₂O₃ and ZnO) were all about 0.4 eV too shallow (34 to 71% of their depth). HSE06's gaps of GaN and AlN are 8% too narrow, and the other hybrids' 5 to 16% too wide. Oxides' gaps may be further off.", "relaxation_energies": "Missed. 20 were too large by 0.17 eV on average (53% of the measured mean), as an offset and not a factor, and the other hybrids' were larger still. In GaN about 0.07 eV of that comes from how the measured ones are defined. Changes within a host were good to 28%, and those over 0.1 eV had the right sign in 96% of pairs. Ten phonon energies were 37% too low, largely as they leave out the ions beyond the cell.", "light": "Missed. All 16 energies were too low, by 0.45 eV on average (17%; DD-r²SCAN's missed by 12% and HISS's by 11%) and by up to 1.3 in ZnO, though changes over 0.2 eV within a host all had the right sign. Ten widths in GaN were within 11% on average, but their order was unreliable.", "cross_sections": "Missed badly. 30 of 44 got a value. The 16 that release under three times their relaxation energy were off by a median factor of 10, and by up to 10⁵. The other 14 were off by a median factor of about 6,000, and by up to 10¹⁰ or more, nearly all too low, as were all 7 at attractive centres.", "barriers": "Missed. The cross-sections' own had a value for only 11, which missed by 0.02 eV on average, or as much as their size. Of the 16 classical barriers on the curves, 8 were under 0.1 eV, and the rest were 0.12 to 2.3 eV. So a high barrier or a small cross-section here doesn't show that the real capture is slow."}, "known_error": "A random sample, of 69 levels of 25 defects, was repeated in HSE06 in a cell about twice as large, at one k-point. In gaps over 2 eV the levels moved by 0.3% of the gap on average, the relaxation energies by 1.5% of their mean and the barriers by 5% of theirs. In narrower gaps those were 1.3%, 7% and 27%, the last mostly in a few cases. Cross-sections typically moved under twofold, but at worst by over 10⁵ (in Ge). By the later, fuller set of those repeats, about one in nine distances between the minima, and one in seven Huang–Rhys factors, moved by 10% or more. Searching 26 crossings in all coordinates changed their barriers by about 20% of their mean, and lowered 5 by over 0.1 eV. In a small cell, VASP's HSE06 repeated 172 sums of the two relaxation energies to 0.3% of their mean in the wider gaps, and to 0.5% in the narrower. In one more it ended in another electronic state, and was 55% higher. A barrier that rests on an extended curve is rough. Searching 61 defects again, with three times the random moves, found a lower state at 7 of their 183 stable charges (4%).", "definitions": "Q is the mass-weighted distance along the straight line from the higher charge's minimum (x = 0) to the lower's (x = 1). A charge's relaxation energy is its energy at the other's structure above its own minimum. Its phonon energy is from the cell's curvature along Q about that minimum, and its Huang–Rhys factor counts the phonons in its relaxation. A barrier on the curves is the least classical energy at which the two states meet, with the carrier at its band's edge. Tunnelling or a crossing off the line can make a real activation energy far lower, and a repulsive centre's field adds to it. Marcus's is (released − λ)²/4λ, for the mean relaxation energy λ, where the two are within twofold. A capture is inverted if it releases more than the final charge's relaxation energy. Light's energies are vertical ones, between the level and that band's edge. They're given where they lie in the gap and both charges keep the carrier on the defect, and don't show that it glows. A width is at half height, for a Gaussian. It takes one vibration along the line for all those in the cell, and so is narrower than they would give wherever soft and stiff ones both take part. A cross-section is for direct capture by many phonons alone, into one final structure, and is the coefficient over √(3kT/m), with the density-of-states mass. It leaves out capture through excited or hydrogen-like states, other vibrations, Auger capture and light, so a real one can be far larger. The carrier is taken to be in its band, though many oxides trap holes by themselves. A host's atom between the sites, with an empty site beside it, has sometimes just swung aside by about 1 Å, with its bonds whole. A small v is a vacancy.", "notes_with_values_in_HSE06_unless_they_name_another_method": ["Some of these results are doubtful; see the notes after them."], "band_gap_eV": {"HSE06": 3.14, "DD-r²SCAN": 3.5, "HISS": 3.68, "r²SCAN": 2.61}, "level_above_valence_band_eV": {"HSE06": 0.63, "DD-r²SCAN": 0.77, "HISS": 0.86, "r²SCAN": 0.38}, "distance_between_the_minima_u½Å": {"HSE06": 0.72, "DD-r²SCAN": 0.75, "HISS": 0.83, "r²SCAN": 0.59}, "longest_move_of_an_atom_Å": {"HSE06": 0.06, "DD-r²SCAN": 0.07, "HISS": 0.08, "r²SCAN": 0.04}, "part_of_each_relaxation_energy_from_ions_beyond_the_cell_eV": 0.09, "states": [{"charge": 0, "net_spin_μB": 2, "structure_in_HSE06": "One Ti lies on a 4-fold site of Si, with 4 C at 1.92 to 2.03 Å. One Mg lies on a 4-fold site of Si, with 4 C at 2.04 to 2.15 Å. Those two atoms are 3.07 Å apart.", "relaxation_energy_eV": {"HSE06": 0.29, "DD-r²SCAN": 0.31, "HISS": 0.41, "r²SCAN": 0.21}, "phonon_energy_meV": {"HSE06": 58, "DD-r²SCAN": 60, "HISS": 64, "r²SCAN": 55}, "Huang_Rhys_factor": {"HSE06": 4.2, "DD-r²SCAN": 4.5, "HISS": 5.8, "r²SCAN": 3.0}}, {"charge": -1, "net_spin_μB": 1, "structure_in_HSE06": "One Ti lies on a 4-fold site of Si, with 4 C at 1.92 to 2.03 Å. One Mg lies on a 4-fold site of Si, with 4 C at 2.06 to 2.18 Å. Those two atoms are 3.05 Å apart.", "relaxation_energy_eV": {"HSE06": 0.31, "DD-r²SCAN": 0.35, "HISS": 0.46, "r²SCAN": 0.24}, "phonon_energy_meV": {"HSE06": 64, "DD-r²SCAN": 66, "HISS": 69, "r²SCAN": 62}, "Huang_Rhys_factor": {"HSE06": 4.2, "DD-r²SCAN": 4.7, "HISS": 6.1, "r²SCAN": 3.2}}], "electron_capture": {"reaction": "Mg_Si–Ti_Si(0) + e⁻ → Mg_Si–Ti_Si(-1)", "centre": "neutral", "energy_released_eV": {"HSE06": 2.51, "DD-r²SCAN": 2.73, "HISS": 2.82, "r²SCAN": 2.23}, "barrier_rests_on_an_extended_curve_in": "HSE06, DD-r²SCAN, HISS and r²SCAN", "barrier_on_the_curves_eV": {"HSE06": "over 2.5", "DD-r²SCAN": "over 2.5", "HISS": "over 2.5", "r²SCAN": "over 2.5"}, "Marcus's_barrier_eV": {"HSE06": "over 2.5", "DD-r²SCAN": "over 2.5", "HISS": "over 2.5", "r²SCAN": "over 2.5"}, "emitted_light_eV": {"HSE06": 2.2, "DD-r²SCAN": 2.38, "HISS": 2.36, "r²SCAN": 1.99}, "its_width_at_0_K_eV": {"HSE06": 0.33, "DD-r²SCAN": 0.35, "HISS": 0.44, "r²SCAN": 0.33}, "absorbed_light_that_frees_the_carrier_eV": {"HSE06": 2.8, "DD-r²SCAN": 3.04, "HISS": 3.23, "r²SCAN": 2.44}, "doubts_on_the_cross_section": "In HSE06 the capture releases over three times its relaxation energy, where one vibration gives far too little, and other routes usually take over.", "direct_multiphonon_cross_section_at_300_K_cm²": {"HSE06": "under 1e-24", "DD-r²SCAN": "under 1e-24", "HISS": "under 1e-24", "r²SCAN": "under 1e-24"}, "in_HSE06": {"coupling_eV_per_u½Å": 0.0095, "coupling_taken_at": "Mg_Si–Ti_Si(-1)", "Sommerfeld_factor_at_300_K": 1.0}}, "hole_capture": {"reaction": "Mg_Si–Ti_Si(-1) + h⁺ → Mg_Si–Ti_Si(0)", "centre": "attractive", "energy_released_eV": {"HSE06": 0.63, "DD-r²SCAN": 0.77, "HISS": 0.86, "r²SCAN": 0.38}, "barrier_rests_on_an_extended_curve_in": "HSE06, DD-r²SCAN, HISS and r²SCAN", "barrier_on_the_curves_eV": {"r²SCAN": 0.04}, "Marcus's_barrier_eV": {"HSE06": 0.09, "DD-r²SCAN": 0.15, "HISS": 0.1, "r²SCAN": 0.02}, "emitted_light_eV": {"HSE06": 0.34, "DD-r²SCAN": 0.46, "HISS": 0.45, "r²SCAN": 0.16}, "its_width_at_0_K_eV": {"DD-r²SCAN": 0.33}, "absorbed_light_that_frees_the_carrier_eV": {"HSE06": 0.94, "DD-r²SCAN": 1.12, "HISS": 1.32, "r²SCAN": 0.62}, "doubts_on_the_cross_section": "With the coupling at Mg_Si–Ti_Si(-1) instead, HSE06 gives 2.3e-15 cm². A value over 2.6e-14 cm² passes what s-wave scattering allows at 300 K, so it only shows that the capture is very fast.", "direct_multiphonon_cross_section_at_300_K_cm²": {"HSE06": 3.2e-14, "DD-r²SCAN": 9.5e-15, "HISS": 2e-14, "r²SCAN": 7.7e-14}, "its_range_among_the_hybrids_in_decades": 0.5, "in_HSE06": {"coupling_eV_per_u½Å": 0.07, "coupling_taken_at": "Mg_Si–Ti_Si(0)", "Sommerfeld_factor_at_300_K": 13.0, "coefficient_at_300_K_cm³_per_s": 2.9e-07, "cross_section_cm²": {"150 K": 5.7e-14, "450 K": 2.6e-14}, "its_activation_energy_near_300_K_eV": -0.02}}, "agreement_between_methods": {"the_level_lies": {"in the gap's lower half": "HSE06, DD-r²SCAN, HISS and r²SCAN"}, "the_lower_barrier_on_the_curves_is": {"the hole's": "HSE06, DD-r²SCAN, HISS and r²SCAN"}, "the_electron's_capture_is": {"inverted": "HSE06, DD-r²SCAN, HISS and r²SCAN"}, "the_hole's_capture_is": {"inverted": "HSE06, DD-r²SCAN, HISS and r²SCAN"}, "range_of_λ_among_the_hybrids_as_percent_of_its_mean": 37}, "atoms_in_HSE06": {"orbital_that_takes_the_carrier": "By Löwdin's projections at x = 0.5 and one k-point, which can make like atoms differ, it has 38% on C7 (mostly p) and 21% on C5 (mostly p), and 7% on the half of the atoms that is furthest from the defect.", "bonds_and_near_distances_that_change_most_Å_from_0_to_-1": ["C7–Mg1 2.149 → 2.064", "Si1–C7 1.871 → 1.820", "C6–Mg1 2.143 → 2.182", "C7–Si4 1.848 → 1.813", "C7–Si3 1.857 → 1.824", "C5–Si2 1.850 → 1.820"], "columns": "atom | place at x = 0, in Å from the defect's middle | move to x = 1, in Å | moments at x = 0 and 1, in μB | Bader charges likewise", "nearest_atoms": ["Ti1 | -0.77 1.33 -0.01 | 0.01 -0.01 0.00 | 0.02 0.02 | 1.87 1.87", "Mg1 | 0.77 -1.33 0.01 | 0.03 0.02 0.03 | 0.12 0.06 | 1.62 1.63", "C1 | -0.94 -0.46 -0.69 | 0.00 -0.01 0.00 | 0.03 0.02 | -2.54 -2.53", "C2 | -2.42 2.28 -0.63 | 0.01 0.00 0.00 | 0.01 0.01 | -2.64 -2.65", "C3 | 0.90 2.27 -0.64 | 0.01 -0.01 0.00 | 0.00 0.00 | -2.67 -2.67", "C4 | -0.76 1.31 2.02 | 0.00 0.00 0.00 | 0.00 0.00 | -2.66 -2.66", "C5 | 0.81 -1.35 2.11 | -0.02 -0.01 0.00 | 0.18 0.03 | -2.73 -2.88", "C6 | 0.78 -3.36 -0.66 | -0.01 -0.01 -0.01 | 0.42 0.45 | -2.48 -2.44", "C7 | 2.55 -0.33 -0.66 | -0.05 -0.03 0.00 | 0.41 0.03 | -2.49 -2.88", "Si1 | 2.34 -0.44 -2.52 | 0.01 0.00 0.04 | 0.04 0.00 | 2.86 2.87", "Si2 | -0.76 -2.23 2.57 | 0.01 0.01 0.01 | 0.02 0.00 | 2.86 2.87", "Si3 | 2.36 1.37 0.06 | 0.01 -0.05 -0.03 | 0.03 0.01 | 2.88 2.88", "Si4 | 3.91 -1.36 0.06 | -0.03 0.04 -0.03 | 0.03 0.00 | 2.87 2.88"]}, "curves_in_HSE06": {"columns": "x | Q in u½Å | the cell's energy in eV above its own minimum, of Mg_Si–Ti_Si(0) | of Mg_Si–Ti_Si(-1). Brackets mark a point that the curve leaves out, as one charge's electrons are changing their state there or before it, and a dash one that wasn't obtained.", "points": ["-3.61 | -2.60 | 2.597 | –", "-2.61 | -1.88 | 1.388 | –", "-1.68 | -1.22 | 0.593 | –", "-0.82 | -0.59 | 0.142 | (0.458)", "0.00 | 0.00 | 0.000 | 0.224", "0.25 | 0.18 | 0.013 | 0.135", "0.50 | 0.36 | 0.052 | 0.062", "0.75 | 0.54 | 0.116 | 0.016", "1.00 | 0.72 | 0.203 | 0.000", "1.75 | 1.26 | (0.564) | 0.149", "2.49 | 1.80 | – | 0.609", "3.24 | 2.34 | – | 1.407", "4.02 | 2.90 | – | 2.606"]}, "host_crystal": {"primitive_cell_Å": ["3.0779 0.0000 0.0000", "-1.5390 2.6655 0.0000", "0.0000 0.0000 10.0772"], "supercell_matrix": [[0, 4, 0], [2, -1, -1], [-5, -2, 0]], "nearest_image_Å": 12.3, "means_over_directions_in_r²SCAN": {"optical_permittivity": 6.64, "static_permittivity": 10.0, "mean_longitudinal_optical_phonon_meV": 121}, "masses_of_one_band_and_valley_in_HSE06": {"electron": {"density_of_states": 0.35, "harmonic_mean": 0.34}, "hole": {"density_of_states": 1.6, "harmonic_mean": 0.68}}}, "notes_on_the_results": {"notes_with_values_in_HSE06_unless_they_name_another_method": ["In the search for starts Mg_Si–Ti_Si(0) had another spin within 0.1 eV, so its spin is undecided."]}, "run_times": ["HSE06 relaxation and search for lower electronic states in our DFT code, 3 runs (160 atoms): 29 to 38 s each on one H100.", "HSE06 in our DFT code: both charges' relaxations, the points of both curves, and the searches for lower electronic states (160 atoms): 193 s on one H100.", "HSE06 relaxation of the perfect supercell, and band edges in the primitive cell, in our DFT code (160 atoms): 12 s on one H200.", "HSE06 electron–phonon couplings with the band edges in our DFT code (160 atoms): 130 s on one H100.", "DD-r²SCAN in our DFT code: both charges' relaxations, the points of both curves, and the searches for lower electronic states (160 atoms): 256 s on one H100.", "DD-r²SCAN relaxation of the perfect supercell, and band edges in the primitive cell, in our DFT code (160 atoms): 15 s on one H100.", "HISS in our DFT code: both charges' relaxations, the points of both curves, and the searches for lower electronic states (160 atoms): 342 s on one H100.", "HISS relaxation of the perfect supercell, and band edges in the primitive cell, in our DFT code (160 atoms): 33 s on one H200.", "r²SCAN in our DFT code: both charges' relaxations, the points of both curves, and the searches for lower electronic states (160 atoms): 1,127 s on 32 vCPUs (AMD EPYC 9755).", "r²SCAN relaxation of the perfect supercell, and band edges in the primitive cell, in our DFT code (160 atoms): 17 s on 32 vCPUs (AMD EPYC)."]}